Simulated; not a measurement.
{"formula": "MgIrIn", "space_group": "Fddd", "property": "Mössbauer parameters", "of": {"nucleus": "193Ir"}, "method": {"name": "r²SCAN", "program": "dft", "known_error": "These runs use's own PAW data, which differ from the ground state's."}, "notes": ["Spin–orbit coupling is left out, which can move the gradients at and beside Ir and In. In our tests it moved some heavy elements' by next to nothing, and Bi's in Bi₂Se₃ by over half."], "caution": "The crystal's structure or ground state is in some doubt; see the notes after the results.", "structure": {"origin_choice": 2, "cell": {"a": 5.206, "b": 10.06, "c": 17.794}, "sites": [["Mg", "16g", 0.125, 0.125, 0.0279], ["Ir", "16g", 0.125, 0.125, 0.4959], ["In", "16f", 0.125, 0.4733, 0.125]], "relaxed_in": "r²SCAN", "starting_structure": "a calculated one, made by putting other elements into a structure from the Materials Project or the Crystallography Open Database and relaxing it with the learned potential PET-OMat"}, "values": {"sites": {"Ir": {"isomer_shift_mm_per_s": -0.31, "quadrupole_splitting_mm_per_s": -5.17, "Vzz_1e21_V_per_m2": -32.7, "asymmetry": 0.39, "Vzz_axis": "towards a neighbouring Ir"}}}, "ground_state": {"method": "r²SCAN", "program": "dft", "energy_above_hull_meV_per_atom": 57, "magnetic_order": "none"}, "notes_on_the_results": {"notes": ["The parameters are for atoms at rest. Velocities are for the γ ray of 73 keV. The splitting has the sign of eQVzz, for the ground level's tabulated quadrupole moment Q of +751 mb (Stone, IAEA, INDC(NDS)-0833, 2021).", "By Löwdin's projections in the DFT code, Ir's d orbitals hold 8.42 electrons, and dxy + dx²−y² − (dxz + dyz)/2 − dz² is +0.12, with z along the axis of Vzz. These counts move charge from anions to cations, so they compare only between sites with like neighbours, and to about 0.03 electron. A positive imbalance makes Vzz more positive, but uneven p orbitals, which aren't counted, often outweigh it.", "The isomer shift is against Ir metal, from the density at the nucleus by a straight line that is fitted to the measured shifts of 7 sites. So few sites make the known error itself unsure, and five of them are complex ions, which we calculated in salts of our own choice.", "The remaining notes are on the crystal's structure and ground state.", "The crystal lies 57 meV per atom above another structure of this formula, one built by analogy with a form of MgRhIn, in space group P4_2/mmc."]}, "run_times": {"this_property": ["r²SCAN single point with electric field gradients (12 atoms, 768 k-points): 2.0 min on 4 vCPUs (Intel Xeon).", "r²SCAN single point with electric field gradients on a coarser k-mesh as a check (12 atoms, 500 k-points): 31 s on 4 vCPUs (Intel Xeon).", "r²SCAN single point (12 atoms, 500 k-points): 16 s on 16 vCPUs (AMD EPYC).", "Together these used 14 vCPU-minutes."]}}